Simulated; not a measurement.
{"material": "amorphous ZrO₂", "defect": "Bi in place of Zr", "method": "These results are calculated by density functional theory, in the hybrid HSE06 unless a key names another functional. The film is modelled by 6 periodic cells, with no surface, which were chosen from 12 for a low energy and a wide gap. First the learned potential PET-MAD-S 1.6 quenched them from the melt at about 70 K/ps, with springs to keep hot anions from pairing. r²SCAN then aged each by keeping whichever of over 100 local disturbances lowered it, and r²SCAN+rVV10 relaxed it to zero stress. Plain r²SCAN then relaxed its atoms once more. Each site is a random Zr atom of a cell. The film only relaxes about the defect, and isn't melted or annealed with it, so an impurity that was there during growth may be bonded otherwise. Our plane-wave PAW DFT code relaxed each charge at fixed volume and spin, first in r²SCAN (500 eV) from distorted starts and from the neighbouring charges' structures, and then in HSE06 (450 eV) from the best of those, at Γ. Spin–orbit coupling and zero-point motion are left out. Charged cells have Kumagai and Oba's correction, and vertical levels that of Gake et al., both in our own code, with the film's dielectric constants from perturbation theory in r²SCAN, at Γ in one to three of its cells.", "known_error": "In our tests, mostly on vacancies, H and main-group guests in oxides and nitrides, a site's thermodynamic level in HSE06 moved by 0.05 eV in VASP at the same structures (root mean square), by 0.2 in a cell four times as large, and by 0.2 with 60% more starts, which moved a mean of six sites by 0.1. Most hardly moved, and a few by 1 eV or more. Those starts moved HSE06's vertical levels by 0.4 eV, and formation energies in both HSE06 and r²SCAN by 0.2, apart from two sites in Si₃N₄. Where we compared them, HSE06's gaps of such cells lay from about 1.5 eV under measured ones (SiO₂ and AlN) to about 1 over (Nb₂O₅), so whether a level near an edge is in a real film's gap isn't settled.", "check_against_measurements": "In HSE06, eleven vertical levels in amorphous oxides were 0.9 eV from measured absorption, photoemission and detrapping energies (root mean square), which misses our bar of 0.6, though an absorption also has the attraction that these leave out. The error in a change was 1.2 eV, against 2.1 for predicting none. HSE06's thermodynamic levels in two silicate glasses failed against redox potentials in melts: under 80% of pairs were in order, and changes were worse than predicting none. A melt compensates each charge and these cells don't, and the errors follow the defect's charge, by about 1 eV for each unit.", "definitions": "A level is the Fermi level at which two relaxed charges are equal in energy, whatever barrier lies between them. A vertical level keeps the atoms of its first charge, and has no attraction between electron and hole. Each method's edges are its own highest filled and lowest empty levels of the same cell with nothing added. They can be tail states, and they and the film's own traps can lie on the miscoordinated atoms that a fast quench leaves. U is the level at which a charge gains an electron less that at which it loses one. It is given only at sites where every carrier is on or beside the defect, and the spin on the Bi changes in both steps with no bond between anions made or broken, so its mean needn't be the difference of the mean levels. A carrier counts as spread if under about half of it lies in a sphere of 15 atoms' volume. So small a cell can't hold a shallow, hydrogen-like state. A state with no unpaired electron is spin-restricted. Each method has its own state of each charge, which is the lowest that it found, except that one with a spread carrier has to be 0.7 eV lower to count, and one with a carrier trapped elsewhere 0.5 eV. Charges that weren't tried can be lower, as the film itself can trap further carriers. A bond is any contact within 0.45 Å of the covalent radii's sum that no third atom bridges at over 80°. Formation energies have the Fermi level at the method's own valence edge, and exchange atoms with rhombohedral Bi and ω-Zr. They leave out what the glass itself gained, where undoing the defect shows a gain. If the Bi held all the change, its formal valence would be the charge plus 4. An atom's spin or share is that in its Voronoi cell.", "charges_tried": ["+1", "0", "−1", "−2"], "site": "3 of 6", "place_angstrom": [8.96, -0.27, 1.03], "bonds_of_the_Zr_that_was_there_in_r2scan": "O at 2.02, O at 2.04, O at 2.09, O at 2.10, O at 2.16, O at 2.19 Å", "the_host_cells_atoms_by_number_of_bonds_in_r2scan": {"O": {"2": 2, "3": 44, "4": 26}, "Zr": {"5": 1, "6": 14, "7": 17, "8": 4}}, "structure_before_relaxing_made_from_the_r2scan_host": {"lattice_angstrom": [[10.934, -0.122, 0.162], [-0.114, 11.28, 0.072], [0.161, 0.07, 10.862]], "positions_angstrom": {"O1": [3.13, 9.31, 3.2], "O2": [2.6, 5.38, 9.8], "O3": [5.47, 4.79, 5.38], "O4": [10.8, 6.61, 10.31], "O5": [4.55, 7.03, 3.26], "O6": [2.62, 10.76, 8.12], "O7": [4.6, 0.75, 9.43], "O8": [3.43, 4.46, 2.07], "O9": [6.38, 7.21, 7.99], "O10": [10.29, 1.44, 11.53], "O11": [7.09, 6.42, 3.68], "O12": [6.81, 1.28, 4.74], "O13": [9.45, -0.11, 6.65], "O14": [0.7, 9.49, 3.93], "O15": [7.52, 9.7, 7.96], "O16": [8.4, 7.69, 9.93], "O17": [2.09, 2.19, 8.44], "O18": [2.09, 0.56, 2.9], "O19": [9.95, 2.79, 7.47], "O20": [8.09, 10.7, 4.19], "O21": [4.83, 9.09, 8.9], "O22": [7.8, 10.85, 10.19], "O23": [1.36, 7.56, 6.01], "O24": [4.35, 2.72, 0.36], "O25": [3.5, 4.63, 7.32], "O26": [9.49, 7.07, 3.08], "O27": [10.01, 9.75, 10.71], "O28": [7.24, 2.45, 10.12], "O29": [2.85, 8.97, 0.73], "O30": [9.56, 6.37, 6.43], "O31": [8.59, 5.69, 1.14], "O32": [11.3, 3.45, 9.98], "O33": [6.01, 9.33, 2.89], "O34": [0.92, 5.54, 1.14], "O35": [10.4, 11.09, 2.65], "O36": [4.42, 11.37, 4.52], "O37": [10.81, 5.21, 4.39], "O38": [1.76, 3.09, 3.58], "O39": [4.76, 0.81, 1.92], "O40": [8.69, 3.93, 5.16], "O41": [4.44, 7.04, 6.27], "O42": [0.84, 10.7, 6.16], "O43": [-0.87, 3.77, 2.12], "O44": [10.79, 1.36, 4.8], "O45": [3.03, 5.32, 4.55], "O46": [4.48, 3.01, 3.83], "O47": [6.97, 3.86, 3.37], "O48": [7.43, 1.69, 7.17], "O49": [7.08, 4.29, 7.31], "O50": [3.61, 6.7, 0.73], "O51": [1.58, 7.08, 3.39], "O52": [0.49, 8.33, 1.2], "O53": [8.52, -2.15, 1.88], "O54": [2.6, 1.38, 5.91], "O55": [9.32, 8.7, 5.12], "O56": [7.27, 0.68, 1.59], "O57": [3.28, 9.25, 5.98], "O58": [-0.09, 0.63, 8.6], "O59": [2.0, -0.06, 10.96], "O60": [5.85, 5.12, 1.22], "O61": [8.75, 4.98, 9.45], "O62": [4.89, 2.57, 6.55], "O63": [2.16, 8.43, 9.18], "O64": [5.61, 5.13, 9.49], "O65": [1.75, 2.48, 11.95], "O66": [5.15, 10.12, 0.27], "O67": [11.18, 5.35, 8.0], "O68": [6.61, 9.12, 5.47], "O69": [5.36, 10.92, 7.0], "O70": [6.27, 7.72, 11.27], "O71": [10.48, 8.63, 8.12], "O72": [1.26, 3.57, 6.27], "Zr73": [6.75, 3.14, 5.47], "Zr74": [9.7, 6.71, 8.46], "Zr75": [10.09, 10.6, 4.74], "Zr76": [8.11, 3.04, 8.47], "Zr77": [9.52, 7.8, 0.93], "Zr78": [0.22, 1.96, 2.57], "Zr79": [1.01, 1.56, 10.16], "Zr80": [1.61, 5.07, 3.0], "Zr81": [6.15, 0.06, 3.25], "Zr82": [0.53, 1.47, 6.7], "Zr83": [10.26, 4.59, 0.39], "Zr84": [1.49, 9.95, 1.99], "Zr85": [1.77, 4.26, 8.33], "Zr86": [3.31, 3.48, 5.48], "Zr87": [4.24, 4.82, 10.97], "Zr88": [5.41, 5.53, 7.36], "Zr89": [6.99, 5.89, -0.26], "Zr90": [7.69, 8.39, 3.82], "Zr91": [8.64, 5.02, 3.35], "Zr92": [4.13, 0.97, 7.46], "Zr93": [3.44, 10.21, 9.93], "Zr94": [5.26, 5.06, 3.3], "Zr95": [5.36, 8.72, 6.94], "Zr96": [4.59, 8.38, 1.72], "Zr97": [3.38, 2.28, 2.22], "Zr98": [1.96, 7.23, 10.82], "Zr99": [10.34, 4.45, 6.24], "Zr100": [7.32, 11.15, 6.26], "Zr101": [2.62, 10.86, 4.73], "Zr102": [10.79, 7.36, 4.73], "Zr103": [9.37, 10.25, 8.75], "Zr104": [3.12, 7.51, 4.69], "Zr105": [1.57, 9.12, 7.35], "Zr106": [6.62, 9.15, 9.83], "Zr107": [5.93, 1.19, 10.98], "Bi108": [8.96, -0.27, 1.03]}}, "gap_in_hse06_ev": 5.15, "gap_in_r2scan_ev": 3.99, "levels": [{"charges": "+1/0", "above_valence_edge_in_hse06_ev": 2.39, "below_conduction_edge_in_hse06_ev": 2.75, "above_valence_edge_in_r2scan_ev": 1.58}, {"charges": "0/−1", "above_valence_edge_in_hse06_ev": 1.94, "below_conduction_edge_in_hse06_ev": 3.21, "above_valence_edge_in_r2scan_ev": 1.16}, {"charges": "−1/−2", "above_valence_edge_in_hse06_ev": 4.58, "below_conduction_edge_in_hse06_ev": 0.57, "above_valence_edge_in_r2scan_ev": 3.72}, {"charges": "+1/−1", "above_valence_edge_in_hse06_ev": 2.16, "below_conduction_edge_in_hse06_ev": 2.98, "above_valence_edge_in_r2scan_ev": 1.37}], "vertical_levels": [{"from_charge": "+1", "to_charge": "0", "above_valence_edge_in_hse06_ev": 3.7, "below_conduction_edge_in_hse06_ev": 1.45}, {"from_charge": "0", "to_charge": "+1", "above_valence_edge_in_hse06_ev": 1.19, "below_conduction_edge_in_hse06_ev": 3.96}, {"from_charge": "0", "to_charge": "−1", "above_valence_edge_in_hse06_ev": 3.04, "below_conduction_edge_in_hse06_ev": 2.11}, {"from_charge": "−1", "to_charge": "0", "above_valence_edge_in_hse06_ev": 0.95, "below_conduction_edge_in_hse06_ev": 4.2}, {"from_charge": "−2", "to_charge": "−1", "above_valence_edge_in_hse06_ev": 3.33, "below_conduction_edge_in_hse06_ev": 1.82}], "u_by_charge_in_hse06_ev": {"0": -0.45, "−1": 2.64}, "states_in_hse06": [{"charge": "+1", "unpaired_electrons": 0, "lowest_of_the_charges_tried_at_fermi_levels": "below 2.16 eV", "formation_energy_in_r2scan_ev": 7.05, "correction_included_in_hse06_ev": 0.12, "bonds_of_the_added_Bi": "O at 2.02, O at 2.05, O at 2.07, O at 2.11, O at 2.13, O at 2.16 Å", "unpaired_electrons_tried_in_either_method": [0], "starts": {"HSE06": 1, "r²SCAN": 7}, "largest_force_ev_per_angstrom": 0.035}, {"charge": "0", "unpaired_electrons": 1, "carriers": "on or beside the defect", "formation_energy_in_r2scan_ev": 8.63, "bonds_of_the_added_Bi": "O at 2.13, O at 2.16, O at 2.20, O at 2.21, O at 2.22, O at 2.30 Å", "atoms_with_most_spin": [{"atom": "Bi108", "spin": 0.21}, {"atom": "O56", "spin": 0.18, "from_the_added_atom_angstrom": 2.1, "bonds": "Zr at 2.09, Bi at 2.13, Zr at 2.13 Å"}, {"atom": "O10", "spin": 0.14, "from_the_added_atom_angstrom": 2.2, "bonds": "Zr at 2.05, Bi at 2.16, Zr at 2.34 Å"}, {"atom": "O27", "spin": 0.12, "from_the_added_atom_angstrom": 2.2, "bonds": "Zr at 2.13, Zr at 2.19, Bi at 2.20 Å"}], "unpaired_electrons_tried_in_either_method": [1], "starts": {"HSE06": 1, "r²SCAN": 11}, "largest_force_ev_per_angstrom": 0.037, "relaxed_positions_of_atoms_that_moved_over_0.15_angstrom": {"O56": [7.15, 0.79, 1.61]}}, {"charge": "−1", "unpaired_electrons": 0, "carriers": "on or beside the defect", "lowest_of_the_charges_tried_at_fermi_levels": "above 2.16 eV and below 4.58 eV", "formation_energy_in_r2scan_ev": 9.79, "correction_included_in_hse06_ev": 0.01, "bonds_of_the_added_Bi": "O at 2.20, O at 2.27, O at 2.28, O at 2.34, O at 2.38, O at 2.38 Å", "unpaired_electrons_tried_in_either_method": [0, 2], "starts": {"HSE06": 2, "r²SCAN": 21}, "largest_force_ev_per_angstrom": 0.037, "relaxed_positions_of_atoms_that_moved_over_0.15_angstrom": {"O10": [10.37, 1.64, 11.62], "O27": [9.99, 9.58, 10.6], "O35": [10.56, 11.09, 2.7], "O39": [4.6, 0.72, 1.88], "O43": [-0.78, 3.84, 2.23], "O53": [8.45, -2.39, 1.86], "O56": [7.04, 0.91, 1.63]}}, {"charge": "−2", "unpaired_electrons": 1, "carriers": "on or beside the defect", "lowest_of_the_charges_tried_at_fermi_levels": "above 4.58 eV", "formation_energy_in_r2scan_ev": 13.5, "correction_included_in_hse06_ev": 0.18, "bonds_of_the_added_Bi": "O at 2.24, O at 2.27, O at 2.29, O at 2.41, O at 2.52, Zr at 3.41 Å", "atoms_with_most_spin": [{"atom": "Bi108", "spin": 0.38}, {"atom": "Zr79", "spin": 0.18, "from_the_added_atom_angstrom": 3.4, "bonds": "O at 2.08, O at 2.11, O at 2.12, O at 2.16, O at 2.19, O at 2.21, Bi at 3.41 Å"}], "other_minima": [{"uncorrected_energy_over_this_in_hse06_ev": 0.09, "unpaired_electrons": 1, "carriers": "some trapped elsewhere in the film"}], "unpaired_electrons_tried_in_either_method": [1], "starts": {"HSE06": 2, "r²SCAN": 31}, "largest_force_ev_per_angstrom": 0.025, "relaxed_positions_of_atoms_that_moved_over_0.15_angstrom": {"O2": [2.75, 5.67, 9.67], "O10": [9.79, 2.65, 10.31], "O13": [9.42, -0.26, 6.61], "O17": [1.93, 2.19, 8.39], "O22": [7.74, 10.92, 10.04], "O24": [4.14, 2.77, 0.32], "O25": [3.63, 4.55, 7.35], "O27": [9.91, 9.56, 10.59], "O28": [6.92, 2.51, 9.98], "O32": [12.01, 3.68, 10.26], "O35": [10.51, 11.27, 2.73], "O43": [-0.99, 3.66, 2.1], "O44": [10.78, 1.38, 4.96], "O50": [3.48, 6.73, 0.88], "O53": [8.43, -2.35, 1.84], "O56": [7.07, 0.95, 1.55], "O65": [1.48, 2.3, 12.06], "Zr73": [6.88, 3.13, 5.57], "Zr76": [8.26, 2.95, 8.66], "Zr78": [0.2, 2.08, 2.86], "Zr79": [0.82, 1.74, 10.13], "Zr83": [10.16, 4.4, 0.25], "Zr107": [5.75, 1.26, 10.98], "Bi108": [8.98, -0.08, 0.9]}}]}